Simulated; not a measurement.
{"material": "amorphous Hf₆₀Zr₂₈Si₁₂ oxide", "nominal_atomic_percent": {"Hf": 20.0, "O": 66.67, "Si": 4.0, "Zr": 9.33}, "how_its_cells_were_made": "The learned potential PET-MAD-S 1.6 cooled 6 melts of about 100 atoms (starting temperature 4300 to 4500 K) at 94 to 98 K/ps, with its pressure corrected to DFT's, to 45% of their starting temperature, and then to 300 K in a few ps. VASP, in r²SCAN+rVV10 without spin, then relaxed each glass's atoms and volume at 0 K. Springs kept the hot anions from pairing. So fast a quench leaves more disorder than a real glass has, and the composition may really crystallise or unmix.", "cells": 6, "density": {"method": "The volume that VASP's r²SCAN+rVV10 gave after the learned potential's quench.", "known_error": "It was 4% from the measured density (root mean square) in 45 oxide glasses and dense films.", "g_per_cm3": 7.63}, "thermal_conductivity": {"method": "Calculated by the harmonic theory of Allen and Feldman, in r²SCAN+rVV10 without spin, by our plane-wave PAW DFT code. That relaxed each cell's atoms again at its volume, to 0.003 eV/Å, and found its force constants by perturbation theory, at 500 eV and Γ. They were interpolated to 4×4×4 wavevectors, with the long-ranged forces of the Born charges. A mode's diffusivity sums its couplings to the others by the heat flux, and we gave that sum's delta function a Gaussian's standard deviation of 1.1 to 1.2 meV, which is four spacings of the lower half of the modes. The modes have Bose–Einstein statistics, and the structure is frozen at every temperature. Anharmonicity, the long free paths of sound waves, any electrons' heat and a film's interfaces are left out.", "known_error": "It usually reads low, and it failed its check on films. For about 55 bulk oxide glasses at room temperature, it gave a median 0.8 of the measured value, and 0.65 to 1.1 for eight in ten. About a quarter of those were measured as diffusivities, which we multiplied by our own heat capacities. For 19 oxide and nitride films the median was 0.8 too, but that range was 0.5 to 1.6, and it predicted the changes between one laboratory's films no better than assuming none. In–Zn and In–Ga–Zn oxides read 0.45 to 0.75, and no oxide of Hf or Zr could be checked. Other temperatures are nearly unchecked, and the cold values can be much lower still, as Si₃N₄'s was at 100 K.", "numerical_tests": "In tests on three to fourteen oxide cells each, other k-points, a higher cutoff or HSE06 moved the value at 300 K by under 2%. Twice the atoms moved Al₂O₃'s by 2%, and SiO₂'s by −1 ± 8%. VASP's force constants, with our own sum, agreed within 3% in two cells.", "at_300_k_w_per_m_k": 0.841, "its_standard_error_over_the_cells": 0.008, "by_cell_at_300_k_w_per_m_k": {"1": 0.821, "2": 0.849, "3": 0.869, "4": 0.813, "5": 0.848, "6": 0.846}, "thermal_diffusivity_at_300_k_mm2_per_s": 0.336, "by_temperature_w_per_m_k": {"100 K": 0.401, "150 K": 0.564, "200 K": 0.688, "250 K": 0.777, "300 K": 0.841, "400 K": 0.921, "500 K": 0.966, "600 K": 0.993}}, "minimum_thermal_conductivity": {"method": "Cahill and Pohl's formula, for comparison, with the speeds of sound from Voigt's averages of VASP's r²SCAN+rVV10 elastic constants. For those a learned potential proposed how the ions follow a strain.", "known_error": "For about 75 oxides and nitrides, the value at 300 K was a median 1.0 times the measured one, and 0.7 to 1.6 for eight in ten. Such cells' Young's moduli average about a fifth under the measured ones, so the speeds are probably a tenth low.", "longitudinal_and_transverse_speeds_km_per_s": [5.05, 2.68], "at_300_k_w_per_m_k": 0.97, "at_high_temperature_w_per_m_k": 1.1}, "thermodynamics": {"method": "Our harmonic sums over the same r²SCAN+rVV10 modes of our DFT code, at constant volume.", "known_error": "They weren't checked against measurements. They leave out anharmonicity, expansion, the glass transition and the configurational entropy.", "heat_capacity_j_per_g_k": {"100 K": 0.132, "150 K": 0.201, "200 K": 0.256, "250 K": 0.297, "300 K": 0.328, "400 K": 0.368, "500 K": 0.392, "600 K": 0.406}, "vibrational_entropy_at_300_k_j_per_k_and_mole_of_atoms": 19.0, "zero_point_energy_mev_per_atom": 72.2}, "vibrations": {"method": "Our sums over the same harmonic r²SCAN+rVV10 modes and Allen–Feldman diffusivities of our DFT code, with the cells pooled. A participation ratio is 1 where all atoms share a mode's energy equally.", "known_error": "They weren't checked against measurements. In four cells of various glasses, VASP's wavenumbers agreed within about 5 cm⁻¹ (root mean square). So small a cell describes the lowest band poorly, and overstates a localised mode's participation ratio.", "columns": ["per cent of the modes", "their mean diffusivity in mm²/s", "per cent of the conductivity at 300 K", "their mean participation ratio at Γ", "per cent of the infrared intensity at Γ, by the Born charges of every cell"], "by_wavenumber_per_cm": {"0 to 100": [8.4, 0.561, 18.8, 0.22, 0.8], "100 to 200": [17.7, 0.368, 25.2, 0.3, 4.3], "200 to 300": [16.3, 0.295, 17.2, 0.38, 16.9], "300 to 400": [13.6, 0.297, 13.0, 0.36, 25.1], "400 to 500": [13.5, 0.308, 11.5, 0.35, 20.3], "500 to 600": [12.1, 0.289, 8.2, 0.31, 13.6], "600 to 700": [7.2, 0.288, 3.9, 0.28, 5.3], "700 to 800": [5.4, 0.201, 1.7, 0.18, 3.4], "800 to 900": [2.6, 0.087, 0.3, 0.06, 3.1], "900 to 1000": [2.3, 0.062, 0.1, 0.05, 4.1], "1000 to 1100": [1.0, 0.076, 0.1, 0.03, 2.8], "1100 to 1200": [0.1, 0.038, 0.0, 0.03, 0.2]}}, "dielectric_response": {"method": "Perturbation theory in r²SCAN+rVV10 by our DFT code, on a shifted 2×2×2 mesh, with the ions' part from the harmonic modes at Γ. One soft mode can dominate that part in a cell, so these are medians over every cell.", "known_error": "These weren't themselves checked against measurements. In 356 oxide cells both constants were a median 2% above those of a method in VASP, whose static constant erred by about 25% against measured oxides. That one was 1.6 to 1.8 times too high for five of nine films with much La or Zr, and only 0.4 to 0.6 of the four highest measured constants, those of Nb₂O₅, SrTa₂O₆, LaLuO₃ and a bismuth borate.", "electronic_dielectric_constant": 4.29, "static_dielectric_constant": 18.9, "mean_born_charges_e": {"Hf": 5.01, "O": -2.43, "Si": 3.66, "Zr": 5.1}}, "run_times": ["r²SCAN+rVV10 relaxation, perturbation theory with a field and Allen–Feldman sums in our DFT code, 6 runs (99 to 102 atoms): 514 to 774 s each on 16 vCPUs (AMD EPYC)."]}